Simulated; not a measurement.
{"formula": "Sn2TaNbSe4", "space_group": "P-6m2", "property": "Mössbauer parameters", "of": {"nucleus": "119Sn"}, "method": {"name": "r²SCAN", "program": "dft", "known_error": "In our tests its isomer shifts missed 27 measured ones by 0.12 mm/s on average, and its splittings were typically a quarter off, and too large for tin(II)."}, "notes": ["The parameters are for atoms at rest. Velocities are for the γ ray of 23.87 keV. The splitting has the sign of eQVzz, for the excited level's tabulated quadrupole moment Q of −132 mb (Stone, IAEA, INDC(NDS)-0833, 2021).", "The isomer shift is against CaSnO₃ or SnO₂, from the density at the nucleus by a straight line that is fitted to the measured shifts of 27 sites. How well it ranks similar crystals hasn't been tested.", "Spin–orbit coupling is left out, which can move the gradients at and beside Sn and Ta. In our tests it moved some heavy elements' by next to nothing, and Bi's in Bi₂Se₃ by over half."], "structure": {"cell": {"a": 3.448, "c": 18.4}, "sites": [["Sn", "2g", 0, 0, 0.2515], ["Ta", "1c", "1/3", "2/3", 0], ["Nb", "1f", "2/3", "1/3", 0.5], ["Se", "2g", 0, 0, 0.0899], ["Se", "2g", 0, 0, 0.4098]], "relaxed_in": "r²SCAN", "starting_structure": "a calculated one from the Open Quantum Materials Database"}, "values": {"sites": {"Sn": {"isomer_shift_mm_per_s": 3.13, "quadrupole_splitting_mm_per_s": -1.17, "Vzz_1e21_V_per_m2": 14.1, "asymmetry": 0, "Vzz_axis": "along c (towards a neighbouring Se)"}}}, "ground_state": {"method": "r²SCAN", "program": "dft", "energy_above_hull_meV_per_atom": 26, "magnetic_order": "none"}, "notes_on_the_results": {"notes": ["By Löwdin's projections, Sn's valence shell holds 1.75 s and 2.10 p electrons, of which the p orbital along the axis of Vzz holds 0.57 electrons, and the two across it 0.76 each on average. These counts move charge from anions to cations, so they compare only between sites with like neighbours, and to about 0.03 electron. In our tests an imbalance of under 0.2 electron followed the gradient poorly. In a few test crystals an s electron was worth about +3.6 mm/s of shift, and a p electron −0.4."]}, "run_times": {"this_property": ["r²SCAN single point with electric field gradients (8 atoms, 2,880 k-points): 19 s on 16 vCPUs (AMD EPYC).", "r²SCAN single point with electric field gradients (8 atoms, 1,296 k-points): 38 s on 4 vCPUs (AMD EPYC).", "r²SCAN single point (8 atoms, 588 k-points): 33 s on 4 vCPUs (Intel Xeon).", "Together these used 9.8 vCPU-minutes."]}}